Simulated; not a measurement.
{"title": "Selective deposition: binding and first reactions of RuO₄ [ruthenium tetroxide] on amorphous SiO₂ with 4.1 OH per nm²", "notation": "A star marks what is bound to the surface.", "series": [{"series": "Selective deposition: RuO₄ [ruthenium tetroxide] on each surface", "what_changes": "the surface"}, {"series": "Selective deposition: each precursor on amorphous SiO₂ with 4.1 OH per nm²", "what_changes": "the precursor"}], "method": {"slab": "The slab was cut from a glass that the learned potential PET-MAD-S 1.6 quenched from the melt, and that r²SCAN+rVV10 relaxed to zero stress. Its lower part is held, and the cut bonds there are capped with H or OH. That potential chose which silanols to condense, and annealed the top, and r²SCAN+rVV10 then chose among several forms. For this record DFT relaxed all but the 34 held atoms of the slab's 101 (Si₂₉H₁₂O₆₀), in a periodic cell of 12.05 by 12.04 Å at 91° (1.45 nm²) that is 27.5 Å high.", "dft": "Plane-wave PAW DFT, with a cutoff of 540 eV (around which the plane waves fade out), the Γ point alone, Gaussian smearing of 0.01 eV and a dipole correction. Each gas is one molecule in a box, at the same cutoff. Structures were converged on r²SCAN+rVV10's own forces, to 0.03 eV/Å unless a doubt says otherwise, by our optimiser, in which a learned potential only chooses the next point. Each energy is then a single point with a search for lower electronic states, magnetic ones included. The values in HSE06-D3(BJ), optB88-vdW, rev-vdW-DF2 and ωB97M-V are such single points on r²SCAN+rVV10's structures, and not those methods' own minima or saddles. The values on a finer k-mesh are single points on the same structures.", "search_for_poses": "Poses of the whole molecule were proposed by the learned potential PET-MAD-S 1.6.0 and another learned potential, from 208 starts and by brief heating. DFT relaxed 6 of the lowest. The bound state is the lowest that stayed whole, of those and of the reactions' own starts, and a lower one may exist.", "search_for_reactions": "The sorts of reaction were chosen by rule, from the molecule's groups and the face's sites. Each was searched with the potential PET-MAD (PET-MAD-S 1.6, learned from r²SCAN without spin), with D3(BJ) added, from many docked starts at a few sites of each kind and from the lowest poses, by climbing from half-made bonds and by driving them. A second search with a learned potential proposed further paths. DFT followed the likeliest paths of the likeliest sorts, going by their tops and by how firmly their products are held. A product is its own path's, and a lower one may lie at another site. A saddle has a negative curvature in DFT, and was followed down on both sides. No barrier was searched for between the gas, the bound state and a path's own start. A lower path, or another reaction altogether, may exist.", "warnings": "The optimiser's points go through the program's interface for dynamics, which can warn of a trajectory's energy whenever the search jumps to an unrelated structure. A real change of electronic state at a given structure shows against its single point, and is then listed as a doubt.", "states": "All of these are r²SCAN+rVV10's, unless a key names another method. An atom's number is its place in the cell, and a bonded neighbour is any atom within about 1.3 times the sum of the covalent radii, which at a saddle can be a mere contact. Energies count from the surface before the step, with any arriving gas far away. An imaginary wavenumber is from DFT's curvature along a direction that the optimiser's model gave, so its size is a lower limit. Atoms' moments are Hirshfeld's. A slab's gap and edges are those of the whole thin slab at its k-points, surface states and underside included, so they aren't the material's own. Where a molecule has no bound empty level, its LUMO is a state of its box. The dipole is the whole cell's, and is positive where its positive end is on top. Lists of vibrations hold the other atoms still, and so can give a smaller imaginary one. Positions are those of the molecule and the atoms that hold it, with the vacuum along +z."}, "known_errors": ["This method's transition states missed our check against measurements: r²SCAN+rVV10 put 18 of 19, mostly of small molecules on silicon and metals, lower against the gas than experiments do, and was off by 0.38 eV on average (76% of their mean size, or 3.7 decades in a rate at 250 °C), and rev-vdW-DF2 by 0.30 eV (59%). A second check judged r²SCAN+rVV10's mean errors by pass marks that we fixed beforehand. Its measurements are mostly of small molecules, and its desorptions mostly of weakly bound ones, near 200 K. The 55 free-energy barriers to desorption from metals were 22% off, mostly too high, which passes, but is no better than guessing one value for all (rev-vdW-DF2 was 30% off, mostly too low, and misses). Without Au and Ag r²SCAN+rVV10's error is 32%, which would miss. The 31 on bare oxides and graphite were 18% off, which passes (rev-vdW-DF2 was 29% off, and misses). The 20 prefactors of desorption were 1.5 decades off, mostly too high, which only just passes, but is no better than guessing one value for all. The 16 free-energy barriers to a first reaction on metals were 26% off, mostly too low, which misses (rev-vdW-DF2 was 26% off, mostly too low, and misses). The 14 free-energy barriers to a layer's decomposition on metals were 51% off, mostly too high, which misses, and is no better than guessing one value for all (rev-vdW-DF2 was 50% off, and misses). The worst was four times too high, in a perfect layer that left its fragments no free site, and 3 more layers gave no value. The 10 chances that a precursor reacts at a collision were 4.2 decades off, too high in 8, which misses, and is no better than guessing one value for all (rev-vdW-DF2 was 4.0 decades off, too high in 8, and misses). About half of those references are our estimates from the dose that saturates a face, whereas the calculation is for its best site. The 12 chances that H₂ or CH₄ reacts at a collision with a metal were 1.6 decades off, too high in 12, which passes (rev-vdW-DF2 was 1.0 decades off, too high in 10, and passes). The 43 full layers' densities were 27% off, which misses. On metals the outcome was right for 42 of 43 molecules that react on heating, and 18 of 27 that leave whole, which misses. Another 5 of its slowest cases hadn't ended. No rate was checked for a precursor of Mo, Ru or Hf, on a native oxide, or for any precursor on a layer.", "In r²SCAN+rVV10, 39 bound states moved by 0.02 eV on average (1% of the binding), and by 0.2 eV at most. The tops of 34 fastest reactions moved by 0.11 eV (11% of the barrier): four were lower by 0.1 to 0.5 eV, and three were higher, the worst by 0.8 and 1.2 eV. Once a slower reaction's top fell by 0.5 eV, which made it the fastest. Both searches share their potentials and their rules for sites, so they can miss the same path.", "Outside the rates, energies are electronic ones, extrapolated to no smearing, with no zero-point, thermal or entropy terms and no spin–orbit coupling. They hold for this slab and coverage, and the slab's size wasn't varied for this case.", "The face is one ideal slab, without steps, defects or impurities other than any that its description names, and it carries one such molecule in each cell.", "These are calculated steps on ideal slabs, and no forecast of whether or where a film grows, even where the methods agree. A rule that we built on such steps called 22 of 50 published cases of selective deposition rightly (44%), where always saying “no selectivity” gets 25.", "The SiO₂ slab isn't in its lowest form. The values here count from the slab as it was prepared, unless they say otherwise."], "doubts": ["This is one patch of 1.5 nm² of one glass, whose sites differ from each other and from other patches'. It has strained small rings, and hollows about 5 Å deep."], "binding": {"value": {"quantity": "adsorption energy, which is negative where it binds. With its sign turned it's the barrier to desorption, if none lies in the way of adsorption", "eV": {"r²SCAN+rVV10": -0.64, "HSE06-D3(BJ)": -0.7, "optB88-vdW": -0.7, "rev-vdW-DF2": -0.49, "ωB97M-V": -0.62, "r²SCAN+rVV10 on a finer k-mesh": -0.64}, "agreement": "The slab's 5 methods with dispersion agree on the sign, and span 0.21 eV, or 33% of r²SCAN+rVV10's value."}, "relaxed_poses_above_the_lowest_in_r²SCAN+rVV10_eV": "0.00, 0.00, 0.01, 0.01, 0.01, 0.20. These are the relaxations' own energies, before any search for a lower magnetic state.", "held_by": "no bond or hydrogen bond, going by distances", "shortest_distances_Å": {"its Ru to the face's O": 3.24}, "states": {"the surface alone": {"bonded_neighbours_Å": {"O89": "Si62 1.63, Si75 1.64", "O94": "H95 0.97, Si72 1.60"}, "bader_charges_e": {"O89": -1.67, "O94": -1.48}, "gap_eV": {"r²SCAN+rVV10": 6.22, "HSE06-D3(BJ)": 7.34}, "band_edges_from_the_vacuum_eV": {"r²SCAN+rVV10": {"highest_filled": -8.15, "lowest_empty": -1.93}, "HSE06-D3(BJ)": {"highest_filled": -9.09, "lowest_empty": -1.75}}, "dipole_e_Å": -0.49}, "the free molecule": {"bonded_neighbours_Å": {"Ru102": "O106 1.68, O103 1.68, O105 1.68, O104 1.68"}, "bader_charges_e": {"Ru102": 2.42}, "homo_lumo_gap_eV": {"r²SCAN+rVV10": 3.5, "HSE06-D3(BJ)": 4.49}}, "the bound molecule": {"bonded_neighbours_Å": {"O89": "Si62 1.64, Si75 1.64", "O94": "H95 0.97, Si72 1.61", "Ru102": "O105 1.68, O106 1.68, O103 1.68, O104 1.69"}, "bader_charges_e": {"O89": -1.68, "O94": -1.47, "Ru102": 2.43, "sum over the atoms from the gas": -0.02}, "gap_eV": {"r²SCAN+rVV10": 2.51, "HSE06-D3(BJ)": 3.64}, "dipole_e_Å": -0.47}}, "vibrations": {"method": "r²SCAN+rVV10, harmonic, with imaginary wavenumbers written as negative", "moving_atoms": "O4Ru", "zero_point_energy_less_the_reactants_eV": 0.02, "wavenumbers_per_cm": [986, 982, 971, 954, 365, 361, 355, 337, 336, 97, 68, 49, 42, 28, 23]}, "positions_Å": "Si62 1.18 6.12 12.74; Si72 8.27 6.40 14.72; Si75 1.17 8.46 14.36; O89 1.97 7.19 13.70; O94 7.11 7.29 15.38; H95 7.00 8.23 15.15; Ru102 4.24 5.81 15.59; O103 4.84 5.45 14.06; O104 2.70 5.13 15.76; O105 5.25 5.14 16.76; O106 4.14 7.47 15.82"}, "reactions": [{"sort": "addition of the face's O–H to its oxo ligand", "equation": "O–H* + RuO₄ → O–RuO₃(OH)*", "reacting_bonds": {"where_the_path's_search_began": "at an OH bonded to one Si, with the proton of a neighbour, an OH bonded to one Si", "bonds_to_form": ["H99–O103", "Ru102–O96"], "bonds_to_break": ["O98–H99"], "pairs_that_the_search_drew_together": ["H97–O98"], "bonds_free_to_break_or_stay": ["O96–H97"]}, "outcome": "One saddle was found on the path.", "values": [{"quantity": "barrier, from the bound molecule to the highest saddle", "eV": {"r²SCAN+rVV10": 1.28, "HSE06-D3(BJ)": 1.5, "optB88-vdW": 1.24, "rev-vdW-DF2": 1.2, "ωB97M-V": 1.59, "r²SCAN+rVV10 on a finer k-mesh": 1.27}, "agreement": "The slab's 5 methods with dispersion span 0.39 eV, or 30% of r²SCAN+rVV10's value."}, {"quantity": "energy of the highest saddle, from the reactants apart", "eV": {"r²SCAN+rVV10": 0.64, "HSE06-D3(BJ)": 0.81, "optB88-vdW": 0.53, "rev-vdW-DF2": 0.71, "ωB97M-V": 0.97, "r²SCAN+rVV10 on a finer k-mesh": 0.64}, "agreement": "The slab's 5 methods with dispersion agree on the sign, and span 0.44 eV, or 69% of r²SCAN+rVV10's value."}, {"quantity": "reaction energy with all the products on the surface, from the reactants apart", "eV": {"r²SCAN+rVV10": 0.51, "HSE06-D3(BJ)": 0.64, "optB88-vdW": 0.41, "rev-vdW-DF2": 0.62, "ωB97M-V": 0.67, "r²SCAN+rVV10 on a finer k-mesh": 0.51}, "agreement": "The slab's 5 methods with dispersion agree on the sign, and span 0.26 eV, or 51% of r²SCAN+rVV10's value."}], "notes": ["In HSE06-D3(BJ) the atoms' moments differ much from r²SCAN+rVV10's in the path's end.", "In ωB97M-V the atoms' moments differ much from r²SCAN+rVV10's in the saddle and the path's end."], "states": [{"state": "the path's start", "is": "a minimum", "energy_eV": -0.58, "lengths_Å": {"H99–O103": 3.46, "Ru102–O96": 2.88, "O98–H99": 0.96, "H97–O98": 1.75, "O96–H97": 0.97}, "bonded_neighbours_Å": {"O96": "H97 0.97, Si72 1.62", "H97": "O96 0.97", "O98": "H99 0.96, Si74 1.63", "H99": "O98 0.96", "Ru102": "O104 1.68, O103 1.68, O106 1.68, O105 1.69", "O103": "Ru102 1.68"}, "bader_charges_e": {"O96": -1.48, "H97": 0.65, "O98": -1.43, "H99": 0.62, "Ru102": 2.44, "O103": -0.6, "sum over the atoms from the gas": -0.03}, "gap_eV": {"r²SCAN+rVV10": 2.33, "HSE06-D3(BJ)": 3.44}, "dipole_e_Å": -0.26}, {"state": "the saddle", "is": "a saddle", "energy_eV": 0.64, "lengths_Å": {"H99–O103": 1.07, "Ru102–O96": 2.22, "O98–H99": 1.39, "H97–O98": 1.08, "O96–H97": 1.38}, "angles_deg": {"O98–H99–O103": 167, "H97–O96–Ru102": 108}, "imaginary_wavenumber_per_cm": 306, "bonded_neighbours_Å": {"O96": "Si72 1.62, Ru102 2.22", "H97": "O98 1.08", "O98": "H97 1.08, Si74 1.63", "H99": "O103 1.07", "Ru102": "O104 1.67, O106 1.68, O105 1.69, O103 1.81, O96 2.22", "O103": "H99 1.07, Ru102 1.81"}, "bader_charges_e": {"O96": -1.46, "H97": 0.66, "O98": -1.46, "H99": 0.66, "Ru102": 2.46, "O103": -0.89, "sum over the atoms from the gas": -0.08}, "gap_eV": {"r²SCAN+rVV10": 1.28, "HSE06-D3(BJ)": 2.31}, "dipole_e_Å": -0.48}, {"state": "the path's end", "is": "a minimum", "energy_eV": 0.51, "lengths_Å": {"H99–O103": 0.97, "Ru102–O96": 2.06, "O98–H99": 2.58, "H97–O98": 0.98, "O96–H97": 1.82}, "bonded_neighbours_Å": {"O96": "Si72 1.64, Ru102 2.06", "H97": "O98 0.98", "O98": "H97 0.98, Si74 1.61", "H99": "O103 0.97", "Ru102": "O104 1.68, O106 1.68, O105 1.69, O103 1.89, O96 2.06", "O103": "H99 0.97, Ru102 1.89"}, "bader_charges_e": {"O96": -1.38, "H97": 0.64, "O98": -1.48, "H99": 0.62, "Ru102": 2.45, "O103": -0.92, "sum over the atoms from the gas": -0.1}, "gap_eV": {"r²SCAN+rVV10": 1.61, "HSE06-D3(BJ)": 2.73}, "dipole_e_Å": -0.42}], "vibrations_at_its_top": {"method": "r²SCAN+rVV10, harmonic, with imaginary wavenumbers written as negative", "moving_atoms": "H2O6Ru", "zero_point_energy_less_the_reactants_eV": -0.1, "wavenumbers_per_cm": [2204, 1662, 1428, 1236, 1028, 976, 965, 951, 926, 793, 767, 700, 500, 381, 371, 358, 348, 324, 302, 236, 207, 129, 98, 86, 59, 25, -283]}, "positions_Å": {"the saddle": "Si72 8.31 6.31 14.71; Si74 7.40 1.93 14.83; O96 7.29 5.36 15.53; H97 7.56 4.02 15.77; O98 7.38 3.00 16.05; H99 6.16 3.57 16.42; Ru102 5.08 5.60 15.46; O103 5.27 4.16 16.54; O104 5.29 5.37 13.82; O105 3.40 5.60 15.67; O106 5.51 7.15 15.93", "the path's end": "Si72 8.36 6.49 14.71; Si74 7.41 1.94 14.83; O96 7.26 5.71 15.64; H97 7.52 3.92 15.82; O98 7.49 2.97 16.05; H99 6.42 5.01 17.24; Ru102 5.23 6.00 15.47; O103 5.46 5.12 17.13; O104 5.31 5.23 13.98; O105 3.60 5.91 15.88; O106 5.53 7.64 15.28"}}], "rates": {"about": "Rates are by transition-state theory, from each named method's energies on r²SCAN+rVV10's structures, with a value for each temperature. The spread is the range of the methods' logarithms. rev-vdW-DF2 and optB88-vdW are close kin, so their agreement shows little. Gases are ideal, with their translation, rigid rotation, symmetry number and spin. Calculated vibrations are r²SCAN+rVV10's harmonic ones, of the whole molecule and of the surface's light atoms that it engages. A small imaginary one counts as real, and any under 50 cm⁻¹ is raised to that. Every site is taken to cover 0.2 nm², to match the calculated one, to ignore its neighbours and to trap each molecule that strikes it while it's empty. Desorption follows from that by detailed balance. “At once” marks a constant over kT/h, about 10¹³ s⁻¹, where this theory fails and no spread is given. A reaction's rate is how fast an unreacted site is converted for good, if that were its only reaction. A product can fall back until its by-product leaves, or until a further step uses it up, which is assumed to take a second. Only the time that a site spends unreacted is counted, so a rate can exceed that step's. The rate includes the wait for a molecule, so it can't exceed the collisions, and methods that all reach that limit may still differ on the barrier. Tunnelling, other conformers and a weakly bound molecule's free gliding are left out, so the spread isn't the whole error. These are single steps on an ideal face, and not rates of growth.", "celsius": [150, 250, 350, 450], "gas_pressure_Pa": 10, "log10_collisions_with_a_site_per_second": [4.3, 4.3, 4.2, 4.2], "the_whole_molecule": {"vibrations": "calculated", "entropy_of_adsorption_J_per_mol_K_at_250_C_and_1_bar": -138, "desorption": {"log10_prefactor_per_second_at_250_C": 15.2, "arrhenius_activation_energy_eV_at_250_C": {"r²SCAN+rVV10": 0.53, "rev-vdW-DF2": 0.38, "optB88-vdW": 0.59, "HSE06-D3(BJ)": 0.58, "ωB97M-V": 0.51}, "log10_rate_constant_per_second": {"r²SCAN+rVV10": [8.9, 10.1, 10.9, 11.5], "rev-vdW-DF2": [10.6, 11.5, 12.1, 12.5], "optB88-vdW": [8.2, 9.5, 10.4, 11.1], "HSE06-D3(BJ)": [8.2, 9.6, 10.5, 11.1], "ωB97M-V": [9.1, 10.3, 11.1, 11.6], "spread": [2.4, 2.0, 1.7, 1.4]}}, "log10_share_of_sites_taken_if_it_did_not_react": {"r²SCAN+rVV10": [-4.6, -5.9, -6.7, -7.3], "rev-vdW-DF2": [-6.3, -7.3, -7.9, -8.3], "optB88-vdW": [-3.9, -5.3, -6.2, -6.9], "HSE06-D3(BJ)": [-4.0, -5.4, -6.3, -6.9], "ωB97M-V": [-4.8, -6.1, -6.9, -7.4], "spread": [2.4, 2.0, 1.7, 1.4]}}, "reactions": [{"equation": "O–H* + RuO₄ → O–RuO₃(OH)*", "note": "By r²SCAN+rVV10 at 150 °C its product mostly falls back, so its rate rests on the assumed further step, and would be higher if that is quicker.", "vibrations": "calculated", "over_its_transition_state_from_the_bound_molecule": {"log10_prefactor_per_second_at_250_C": 11.0, "arrhenius_activation_energy_eV_at_250_C": {"r²SCAN+rVV10": 1.13, "rev-vdW-DF2": 1.06, "optB88-vdW": 1.09, "HSE06-D3(BJ)": 1.35, "ωB97M-V": 1.44}, "log10_rate_constant_per_second": {"r²SCAN+rVV10": [-2.4, 0.2, 1.9, 3.2], "rev-vdW-DF2": [-1.6, 0.8, 2.5, 3.7], "optB88-vdW": [-1.9, 0.5, 2.2, 3.4], "HSE06-D3(BJ)": [-5.1, -2.0, 0.1, 1.6], "ωB97M-V": [-6.1, -2.8, -0.6, 1.0], "spread": [4.5, 3.6, 3.1, 2.7]}}, "log10_reverse_rate_constant_per_second": {"r²SCAN+rVV10": [12.1, 12.1, 12.0, 12.0], "rev-vdW-DF2": [12.5, 12.4, 12.3, 12.2], "optB88-vdW": [12.1, 12.1, 12.0, 12.0], "HSE06-D3(BJ)": [11.7, 11.7, 11.7, 11.8], "ωB97M-V": [10.1, 10.5, 10.7, 10.9], "spread": [2.4, 1.9, 1.6, 1.3]}, "log10_rate_of_first_reaching_its_product_per_site_per_second": {"r²SCAN+rVV10": [-7.0, -5.7, -4.8, -4.2], "rev-vdW-DF2": [-7.9, -6.4, -5.4, -4.7], "optB88-vdW": [-5.8, -4.8, -4.0, -3.4], "HSE06-D3(BJ)": [-9.1, -7.4, -6.2, -5.3], "ωB97M-V": [-10.9, -8.9, -7.5, -6.5], "spread": [5.1, 4.1, 3.5, 3.1]}, "log10_rate_per_site_per_second": {"r²SCAN+rVV10": [-19.1, -17.8, -16.9, -16.2], "rev-vdW-DF2": [-20.4, -18.8, -17.7, -16.9], "optB88-vdW": [-17.9, -16.8, -16.0, -15.5], "HSE06-D3(BJ)": [-20.7, -19.1, -17.9, -17.1], "ωB97M-V": [-21.1, -19.4, -18.2, -17.3], "spread": [3.2, 2.6, 2.2, 1.8]}}]}, "run_times": ["placing of the adsorbate's starts, by geometry alone: 2 s on 4 vCPUs (AMD EPYC).", "relaxations with a learned potential, and not DFT, 2 runs (106 atoms): 4 to 22 s each on one shared H100.", "anneals by molecular dynamics, and relaxations with a learned potential, and not DFT, 2 runs (106 atoms): 35 to 47 s each on one shared H100.", "search for poses with the learned potential PET-MAD-S 1.6.0 and D3 (106 atoms): 1,165 s on 16 vCPUs (AMD EPYC).", "r²SCAN+rVV10 relaxation, with the learned potential PET-MAD choosing the steps, 9 runs (101 to 106 atoms): 35 to 61 s each on 16 vCPUs (AMD EPYC).", "r²SCAN+rVV10 single point, with a search for lower electronic states, 9 runs (101 to 106 atoms): 39 to 147 s each on 16 vCPUs (AMD EPYC).", "r²SCAN+rVV10 relaxation of a molecule in the DFT code, with the learned potential PET-MAD choosing the steps (5 atoms): 27 s on 8 vCPUs (AMD EPYC).", "r²SCAN+rVV10 single point of a molecule in the DFT code, with a search for lower electronic states, 2 runs (5 atoms): 30 to 35 s each on 8 vCPUs (AMD EPYC).", "search for the step's paths with the learned potential PET-MAD and D3(BJ) (106 atoms): 3,467 s on 16 vCPUs (Intel Xeon).", "first guesses at the step's saddles with the learned potential PET-MAD and D3(BJ) (106 atoms): 451 s on 16 vCPUs (AMD EPYC).", "searches for saddles and their ends with a learned potential, and not DFT, 3 runs (106 atoms): 29 to 116 s each on one shared H100.", "turning groups about their bonds, with no energies: 2 s on 4 vCPUs (Intel Xeon).", "checks of the proposed structures with the learned potential PET-MAD and D3(BJ) (106 atoms): 230 s on 8 vCPUs (AMD EPYC).", "r²SCAN+rVV10 search for saddles and their ends in the DFT code, with the learned potential PET-MAD choosing the steps (106 atoms): 1,037 s on 16 vCPUs (AMD EPYC).", "rev-vdW-DF2 single point of a molecule in the DFT code, with a search for lower electronic states (5 atoms): 14 s on 8 vCPUs (AMD EPYC).", "optB88-vdW single point of a molecule in the DFT code, with a search for lower electronic states (5 atoms): 13 s on 8 vCPUs (AMD EPYC).", "HSE06-D3(BJ) single point of a molecule in the DFT code, with a search for lower electronic states (5 atoms): 16 s on 8 vCPUs (AMD EPYC).", "ωB97M-V single point of a molecule in the DFT code, with a search for lower electronic states (5 atoms): 36 s on 8 vCPUs (AMD EPYC).", "rev-vdW-DF2 single point, with a search for lower electronic states, 2 runs (101 to 106 atoms): 26 to 33 s each on 16 vCPUs (AMD EPYC).", "optB88-vdW single point, with a search for lower electronic states, 2 runs (101 to 106 atoms): 33 to 44 s each on 16 vCPUs (AMD EPYC).", "HSE06-D3(BJ) single point, with a search for lower electronic states, 2 runs (101 to 106 atoms): 13 to 18 s each on one H200.", "ωB97M-V single point, with a search for lower electronic states, 2 runs (101 to 106 atoms): 24 to 28 s each on one H200.", "rev-vdW-DF2 single points on 3 structures in the DFT code, with a search for lower electronic states (106 atoms): 130 s on 16 vCPUs (AMD EPYC).", "optB88-vdW single points on 3 structures in the DFT code, with a search for lower electronic states (106 atoms): 138 s on 16 vCPUs (AMD EPYC).", "HSE06-D3(BJ) single points on 3 structures in the DFT code, with a search for lower electronic states (106 atoms): 69 s on one H200.", "ωB97M-V single points on 3 structures in the DFT code, with a search for lower electronic states (106 atoms): 139 s on one H200.", "r²SCAN+rVV10 single points on 3 structures in the DFT code, with a search for lower electronic states (106 atoms): 1,160 s on 16 vCPUs (Intel Xeon).", "r²SCAN+rVV10 force constants by finite differences in the DFT code, 4 runs (101 to 106 atoms): 174 to 538 s each on 16 vCPUs (AMD EPYC).", "r²SCAN+rVV10 force constants by finite differences in the DFT code (5 atoms): 96 s on 8 vCPUs (AMD EPYC)."]}